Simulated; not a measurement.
{"formula": "HoP", "space_group": "Fm-3m", "property": "Seebeck coefficient against doping and temperature", "of": {"carriers": "electrons"}, "method": {"name": "Boltzmann equation at a constant relaxation time, on r²SCAN's bands with spin–orbit coupling", "program": "VASP 6.6.1 and BoltzTraP2 26.3.1", "known_error": "In our tests on six undoped semimetals at 300 K, it had the wrong sign in four, and missed the measured coefficients by 9 to 177 μV/K. In later tests with our DFT code on ScAs and WSi₂, whose bands overlap by over 1 eV, it had the right signs, and missed their small coefficients by up to 7 μV/K. Our only test on a doped crystal whose bands overlap by over 0.1 eV in r²SCAN was Cu₃SbSe₄, which is really a semiconductor, and there it missed measured coefficients by up to 340 μV/K."}, "notes": ["The bands are VASP's, with its own PAW files, since our DFT code can't give spin–orbit coupling with the PAW files that we made to hold 4f in the core. So their gap without the coupling can differ from the ground state's.", "BoltzTraP2 interpolated the bands from 579 k-points that symmetry leaves distinct, and misses further points near the edges by about 1 meV.", "Each mass is that of one parabolic band with as many electrons and the same conductivity or Seebeck coefficient. Those are of the electrons alone, and count the undoped crystal's own among them.", "While one sign of carrier conducts, the coefficient depends on how the relaxation time changes with energy, and not on its length. The second set of values has scattering in proportion to the density of states, which in doped crystals missed measurements by more, nearly always falling short, and sometimes had the wrong sign. Among undoped semimetals it had the measured sign in CoSi, NbP, NbAs, TaAs and ScAs, but on r²SCAN's bands not in Fe₂VAl.", "Doping only moves the Fermi level in the static crystal's bands, which is crude at 10²¹ per cm³. Phonon drag and polarons are left out, and whether the crystal can be so doped or so heated isn't calculated.", "The remaining notes are on the crystal's structure and ground state.", "Ho is calculated as trivalent, with its 4f electrons held in the core, so their moment and levels are left out. Its PAW file is pslibrary's, regenerated with an added f projector that was set by agreement with VASP."], "caution": "Some of these results are doubtful; see the notes after them.", "structure": {"cell": {"a": 5.634}, "sites": [["Ho", "4a", 0, 0, 0], ["P", "4b", 0.5, 0.5, 0.5]], "relaxed_in": "r²SCAN", "starting_structure": "a measured one from the Crystallography Open Database"}, "values": {"net_doping_per_cm3": [1e+18, 1e+19, 1e+20, 1e+21], "seebeck_coefficient_microvolt_per_K": {"300 K": [-5, -5, -6, -13], "600 K": [-9, -9, -11, -26], "900 K": [-13, -13, -17, -37]}, "seebeck_coefficient_with_scattering_by_density_of_states_microvolt_per_K": {"300 K": [-5, -5, -5, -8], "600 K": [-10, -10, -11, -16], "900 K": [-15, -15, -16, -21]}, "conductivity_over_relaxation_time_1e18_per_ohm_m_s": {"300 K": [79, 80, 81, 120], "600 K": [81, 81, 83, 120], "900 K": [84, 84, 86, 120]}, "undoped_seebeck_coefficient_microvolt_per_K": {"300 K": -4, "600 K": -9, "900 K": -13}, "undoped_seebeck_coefficient_with_scattering_by_density_of_states_microvolt_per_K": {"300 K": -5, "600 K": -10, "900 K": -15}, "undoped_conductivity_over_relaxation_time_1e18_per_ohm_m_s": {"300 K": 79, "600 K": 81, "900 K": 84}, "undoped_carriers_of_each_sign_per_cm3": {"300 K": 3.2e+20, "600 K": 3.4e+20, "900 K": 3.7e+20}, "fermi_level_above_the_conduction_band_bottom_eV": {"300 K": [0.35, 0.35, 0.38, 0.63], "600 K": [0.35, 0.35, 0.38, 0.62], "900 K": [0.35, 0.35, 0.38, 0.62]}, "conductivity_mass_in_electron_masses": {"300 K": [0.19, 0.19, 0.2, 0.26], "600 K": [0.2, 0.2, 0.21, 0.26], "900 K": [0.21, 0.21, 0.21, 0.27]}, "seebeck_mass_in_electron_masses": {"300 K": [0.47, 0.47, 0.48, 0.58], "600 K": [0.48, 0.48, 0.49, 0.59], "900 K": [0.5, 0.5, 0.51, 0.6]}, "highest_power_factor_over_relaxation_time_1e10_W_per_m_K2_s": {"300 K": 2.1, "600 K": 7.8, "900 K": 16}, "doping_at_that_power_factor_per_cm3": {"300 K": 1e+21, "600 K": 1e+21, "900 K": 1e+21}, "seebeck_coefficient_at_that_power_factor_microvolt_per_K": {"300 K": -13, "600 K": -26, "900 K": -37}, "overlap_of_these_bands_eV": 0.74}, "ground_state": {"method": "r²SCAN", "program": "our DFT code", "energy_above_hull_meV_per_atom": 0, "magnetic_order_without_4f_moments": "none"}, "notes_on_the_results": {"notes": ["The undoped crystal's own electrons and holes change the coefficient by 10 μV/K or more up to 10²⁰ per cm³ at 300 K, up to 10²⁰ at 600 K and up to 10²¹ at 900 K, and the second set's often at heavier doping and lower temperature too. Those values hang on the overlap, and on giving electrons and holes the same relaxation time. r²SCAN can close a real gap. In our DFT code and without spin–orbit coupling, HSE06 gives these bands no gap.", "The bands have an overlap of 0.74 eV, against an overlap of 0.68 eV without spin–orbit coupling. A narrow gap or an overlap can change much with the method, and these results with it. The 4f electrons of Ho are held in the core. That leaves out their moments, which would scatter the carriers, and their levels, which may lie in the gap and trap them.", "Within 0.3 eV of their bottom, the conduction bands have minima at X (3 valleys). Valleys with a barrier of under 15 meV between them count as one.", "If the real crystal has a gap, even HSE06 may leave it too narrow or closed, since the structure was relaxed without one, which can move the bonds that set it.", "The undoped values hang on the overlap, and the coefficient above all on the assumption that electrons and holes have the same relaxation time.", "The highest power factor is sought among the dopings of 10¹⁷ to 10²¹ per cm³ that give the coefficient the carriers' own sign, and leave the Fermi level within 0.5 eV of the overlap. At 300, 600 and 900 K it is still rising at one of those limits. At 300, 600 and 900 K its coefficient is under 100 μV/K in size, so the carriers' own conduction of heat would leave a poor thermoelectric."]}, "run_times": {"this_property": ["VASP, r²SCAN single point, 2 runs (2 atoms): 13 s (5×5×5 k-mesh, light settings) and 32 s (14×14×14 k-mesh) on 4 vCPUs (AMD EPYC).", "VASP, r²SCAN single point with band energies (2 atoms, 1,024 k-points, bands at 401 k-points): 71 s on 4 vCPUs (AMD EPYC).", "VASP, r²SCAN+SOC single point with band energies, 4 runs (2 atoms, 11×11×11 k-mesh): from 2.5 min (bands at 45 k-points) to 6.9 min (bands at 217 k-points) on 4 vCPUs (AMD EPYC), summing to 18 min.", "BoltzTraP2, band interpolation and Boltzmann transport (2 atoms, 4 bands, 579 irreducible k-points): 39 s on 4 vCPUs (AMD EPYC).", "BoltzTraP2, band interpolation and search for valleys (2 atoms, 4 bands, 579 irreducible k-points): 44 s on 4 vCPUs (AMD EPYC).", "Together these used 85 vCPU-minutes."]}}